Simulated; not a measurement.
{"formula": "BaRuO3", "space_group": "R-3m", "property": "the optical frequencies, with the atoms that move in each", "method": {"name": "lattice dynamics at Γ, starting from the crystal as relaxed in vdW-DF-cx", "program": "VASP 6.6.1", "run_in": "vdW-DF-cx", "as_run": ["VASP calculated the vibrations at Γ from displacements in vdW-DF-cx, for the relaxed crystal."], "in_general": "The harmonic frequencies at the zone centre of the primitive cell are calculated in the ground state's own method and magnetic order, for a metal or an insulator. They leave out the longitudinal shift, anharmonicity and the rest of the zone, so they can't show that a crystal is stable. Against 15 or more crystals' measurements, r²SCAN's and HSE06's highest frequency was typically 2 or 3% off, more if soft. Our DFT code gives the force constants, or VASP the forces on displaced atoms, from which our own scripts take them. The scripts impose the crystal's symmetry and the acoustic sum rule, and find the modes."}, "notes": ["VASP calculated the vibrations at Γ from displacements in vdW-DF-cx, for the relaxed crystal."], "structure": {"cell": {"a": 5.701, "c": 21.555}, "sites": [["Ba", "3a", 0, 0, 0], ["Ba", "6c", 0, 0, 0.2188], ["Ru", "3b", 0, 0, 0.5], ["Ru", "6c", 0, 0, 0.3831], ["O", "9e", 0.5, 0, 0], ["O", "18h", 0.1575, 0.8425, 0.5587]], "relaxed_in": "vdW-DF-cx", "starting_structure": "a calculated one from the Materials Project"}, "values": {"lowest_optical_vibration_at_Γ_in_cm⁻¹": 59, "highest_vibration_at_Γ_without_the_longitudinal_shift_in_cm⁻¹": 670}, "notes_on_the_results": {"notes": ["Optical vibrations at Γ in cm⁻¹, each with the element that has the largest share of its kinetic energy: 59 (×2, 57% O), 69 (66% Ba), 81 (86% Ba), 84 (99% Ba), 99 (×2, 96% Ba), 114 (×2, 73% Ba), 124 (×2, 56% Ba), 184 (100% O), 191 (100% O), 192 (×2, 59% Ru), 226 (×2, 54% Ru), 230 (76% Ru), 292 (79% Ru), 297 (×2, 78% O), 298 (×2, 95% O), 302 (88% O), 319 (100% O), 345 (×2, 88% O), 419 (×2, 92% O), 435 (×2, 93% O), 442 (78% O), 477 (81% O), 528 (×2, 90% O), 538 (×2, 78% O), 589 (82% O), 631 (98% O), 667 (95% O), 670 (×2, 95% O).", "Each element's frequency in cm⁻¹, if one of its atoms moved in every primitive cell, all in step, with the other atoms held, as a root mean square over sites and directions: Ba 93, Ru 292 and O 422. The root mean square of all the frequencies at Γ, with the three acoustic ones as zero, is 354 cm⁻¹."]}, "run_times": {"this_calculation": ["VASP, vdW-DF-cx forces in one displaced cell for Γ phonons, 16 runs (15 atoms, 500 k-points): 7.7 to 24 min each on 16 vCPUs, summing to 3.6 h."]}}